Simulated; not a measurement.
{"material": "Pt(111) on Sr-ended SrHfO₃(101) (orthorhombic perovskite structure)", "family": "metal films on oxides and halides", "design": {"metal": "Pt(111)", "substrate": "SrHfO3(101):Sr"}, "interface": "Pt(111) on Sr-ended SrHfO₃(101) (orthorhombic perovskite structure)", "metal_structure": "fcc", "model": "A clean film on a clean face, at 0 K. It is strained to a common cell with at least six of its atoms to a layer, and never to a smaller one or a multiple of that, even where the two lattices match, so it usually meets the face at many different sites. The work of adhesion is the work to part them, or twice the metal's surface energy if that is less. The contact angle follows from it by the Young–Dupré equation.", "method": "r²SCAN+rVV10 with PAW at 450 eV, in the DFT code. The learned potential PET-MAD searched for the face's reconstruction and the film's placing, and DFT relaxed the lowest that it found, with the ceramic's lower half held and the film's outer layers rigid. There is no dipole correction. Each material's crystal and surface energy, and an insulator's band edges, were calculated once beforehand, and aren't among this design's timed runs.", "check_against_measurements": {"summary": "The work of adhesion was compared with published wetting, mostly read at second hand (Harding 1970, Ogino 1973, Li 1992, Gladkikh 2015, and others). Nearly all is of liquid drops, whose works were divided by 0.78, the median ratio of the liquids' measured tensions to the calculated surface energies. On 46 pairs, changes were 0.73 J/m² off, against 0.84 for predicting none, but changes of substrate alone were no better than predicting none, and Fe, Co and Ni on silica came out about 1 J/m² too low. So the least change is supported only for a change of metal. A single contact angle, fitted to all pairs, does better, at 0.60. Pairs that reacted in the laboratory were left out, though some are allowed here, such as Ti on MgO. The angle was not scored, and the height and the barrier are unchecked. Three pairs that were found later, on Y₂O₃ and BaTiO₃, were missed by 0.4 to 0.6 J/m², and leave those figures nearly as they are. Only 16 of the listed crystals were compared, so the rest are unchecked, as are films of Sb, Bi and compounds.", "properties": {"work of adhesion": {"bar": "missed, with an error in a change of 0.73 J/m² where at most 0.45 was allowed, and 73% of signs right where 80% were needed", "least_change_taken_as_resolved": "0.8 J/m²"}}, "failed": {"a work of adhesion's change between two substrates": "an error in a change of 0.68 J/m², against a bar of 0.45 and 0.60 for predicting no change"}}, "known_limit": "The work to part is the strained film's, while the metal's surface energy is the unstrained one. The contact angle, the cap on the work of adhesion and any interface energy therefore mix the two, and may be biased where the strain changes the film's area by over 5%, as it does in this cell. The size of that bias wasn't calculated.", "warnings": ["This face's ending names its highest atoms, or an ionic crystal's highest cation, which needn't make up its whole outer plane."], "work_of_adhesion_J_per_m2": 1.23, "work_to_part_J_per_m2": 1.23, "work_to_part_before_sides_relax_J_per_m2": 2.0, "work_to_part_by_PET_MAD_J_per_m2": 0.91, "given_back_as_sides_relax_J_per_m2": {"film": 0.65, "ceramic": 0.11}, "contact_angle_degrees": 114, "metal_surface_energy_J_per_m2": 2.1, "ceramic_surface_energy_mean_of_both_faces_J_per_m2": 1.5, "first_layer_above_highest_ceramic_atom_angstrom": 2.48, "first_layer_to_nearest_ceramic_atom": {"Pt–O": {"least_angstrom": 2.07, "mean_angstrom": 3.04, "film_atoms": 21, "film_atoms_near_the_least": 7, "near_means_within_angstrom": 0.35}, "Pt–Hf": {"least_angstrom": 3.98, "mean_angstrom": 4.86, "film_atoms": 21, "film_atoms_near_the_least": 7, "near_means_within_angstrom": 0.35}, "Pt–Sr": {"least_angstrom": 2.99, "mean_angstrom": 3.18, "film_atoms": 21, "film_atoms_near_the_least": 20, "near_means_within_angstrom": 0.35}}, "in_the_top_angstrom_of_a_cell_of_the_bare_face": "4 O and 4 Sr", "area_angstrom2": 132.8, "film_principal_strains": [0.0147, -0.0663], "angle_as_laid_between_film_shortest_in_plane_bond_and_face_shortest_repeat_degrees": 0.0, "k_mesh": [3, 2, 1], "electron_barrier_with_HSE06_edges_eV": 3.11, "ceramic_HSE06_gap_on_its_mesh_eV": 5.88, "barrier_range_over_the_middle_atoms_eV": 0.42, "barrier_definition": "The bulk's HSE06 conduction edge, lined up on the electrostatic potential at the slab's middle atoms, less the slab's r²SCAN+rVV10 Fermi level. The range is the span of those atoms' line-ups. That span is between single sites of a thin, relaxed slab, and isn't the mean's error. In 173 test designs the innermost atoms alone moved the mean by at most about 0.25 eV.", "bulk_HSE06_and_r2SCAN_edges_seconds_on_16_CPUs": 79, "crystals": ["SrHfO₃ is indexed in Pnma, with a = 5.781 Å, b = 8.139 Å, c = 5.754 Å, as DFT relaxed it. It started from the Materials Project's entry mp-3378, which PET-MAD relaxed first."], "structure_relaxed_by_PET_MAD": {"cell_angstrom": [[0.0, 8.139, 0.0], [-16.313, 0.0, 0.0], [0.0, 0.0, 31.374]], "elements": ["O", "O", "O", "O", "O", "O", "O", "O", "Hf", "Hf", "Hf", "Hf", "Hf", "Hf", "Hf", "Hf", "O", "O", "O", "O", "O", "O", "O", "O", "Sr", "Sr", "Sr", "Sr", "O", "O", "O", "O", "O", "O", "O", "O", "Sr", "Sr", "Sr", "Sr", "O", "O", "O", "O", "O", "O", "O", "O", "Hf", "Hf", "Hf", "Hf", "Hf", "Hf", "Hf", "Hf", "O", "O", "O", "O", "O", "O", "O", "O", "Sr", "Sr", "Sr", "Sr", "O", "O", "O", "O", "O", "O", "O", "O", "Sr", "Sr", "Sr", "Sr", "O", "O", "O", "O", "O", "O", "O", "O", "Hf", "Hf", "Hf", "Hf", "Hf", "Hf", "Hf", "Hf", "O", "O", "O", "O", "O", "O", "O", "O", "Sr", "Sr", "Sr", "Sr", "O", "O", "O", "O", "O", "O", "O", "O", "Sr", "Sr", "Sr", "Sr", "Pt", "Pt", "Pt", "Pt", "Pt", "Pt", "Pt", "Pt", "Pt", "Pt", "Pt", "Pt", "Pt", "Pt", "Pt", "Pt", "Pt", "Pt", "Pt", "Pt", "Pt", "Pt", "Pt", "Pt", "Pt", "Pt", "Pt", "Pt", "Pt", "Pt", "Pt", "Pt", "Pt", "Pt", "Pt", "Pt", "Pt", "Pt", "Pt", "Pt", "Pt", "Pt", "Pt", "Pt", "Pt", "Pt", "Pt", "Pt", "Pt", "Pt", "Pt", "Pt", "Pt", "Pt", "Pt", "Pt", "Pt", "Pt", "Pt", "Pt", "Pt", "Pt", "Pt", "Pt", "Pt", "Pt", "Pt", "Pt", "Pt", "Pt", "Pt", "Pt", "Pt", "Pt", "Pt", "Pt", "Pt", "Pt", "Pt", "Pt", "Pt", "Pt", "Pt", "Pt"], "positions_angstrom": [[-6.122, 2.038, 5.5], [-14.279, 2.038, 5.5], [-4.033, 4.129, 5.71], [-12.189, 4.129, 5.71], [-4.033, 8.087, 5.711], [-12.189, 8.087, 5.711], [-1.865, 6.107, 5.634], [-10.022, 6.107, 5.634], [-6.05, 0.064, 5.914], [-14.206, 0.064, 5.914], [-2.015, 8.111, 5.94], [-10.172, 8.111, 5.94], [-2.015, 4.103, 5.939], [-10.172, 4.103, 5.939], [-6.05, 4.012, 5.914], [-14.206, 4.012, 5.914], [-2.011, 2.037, 6.118], [-10.167, 2.037, 6.118], [-8.111, 0.047, 6.132], [-16.268, 0.047, 6.132], [-8.111, 4.029, 6.132], [-16.268, 4.029, 6.132], [-6.13, 6.108, 6.062], [-14.287, 6.108, 6.062], [-4.105, 6.106, 7.646], [-12.262, 6.106, 7.646], [-16.299, 6.106, 7.68], [-8.143, 6.106, 7.68], [-5.843, 3.756, 7.849], [-13.999, 3.756, 7.849], [-5.844, 0.319, 7.849], [-14.0, 0.319, 7.849], [-2.254, 7.852, 7.866], [-10.41, 7.852, 7.866], [-2.255, 4.36, 7.866], [-10.411, 4.36, 7.866], [-8.049, 2.038, 7.774], [-16.205, 2.038, 7.774], [-3.907, 2.037, 7.86], [-12.064, 2.037, 7.86], [-1.764, 2.035, 9.518], [-9.921, 2.035, 9.518], [-8.105, 4.385, 9.659], [-16.262, 4.385, 9.659], [-8.106, 7.824, 9.66], [-16.262, 7.824, 9.66], [-5.722, 6.105, 9.631], [-13.878, 6.105, 9.631], [-1.977, 0.008, 9.923], [-10.134, 0.008, 9.923], [-6.075, 0.005, 9.916], [-14.231, 0.005, 9.916], [-6.074, 4.066, 9.916], [-14.231, 4.066, 9.916], [-1.978, 4.063, 9.923], [-10.134, 4.063, 9.923], [-6.416, 2.035, 10.115], [-14.573, 2.035, 10.115], [-4.029, 0.302, 10.154], [-12.185, 0.302, 10.154], [-4.029, 3.768, 10.154], [-12.185, 3.768, 10.154], [-2.215, 6.104, 10.237], [-10.372, 6.104, 10.237], [-0.024, 6.103, 11.83], [-8.172, 6.097, 11.82], [-4.164, 6.098, 11.812], [-12.28, 6.097, 11.874], [-1.689, 3.758, 11.937], [-9.914, 3.796, 11.958], [-1.689, 0.274, 11.949], [-9.882, 0.323, 11.954], [-6.321, 7.841, 11.93], [-14.455, 7.867, 11.96], [-6.336, 4.368, 11.895], [-14.438, 4.356, 11.963], [-3.888, 2.027, 11.993], [-12.061, 2.051, 12.029], [-8.013, 2.059, 12.053], [-16.157, 2.029, 12.09], [-5.805, 2.013, 13.589], [-13.959, 2.046, 13.73], [-3.999, 4.353, 13.626], [-12.163, 4.415, 13.838], [-4.003, 7.819, 13.652], [-12.155, 7.824, 13.786], [-1.64, 6.083, 13.796], [-9.767, 6.136, 13.789], [-6.029, 8.144, 13.979], [-14.203, 8.136, 14.03], [-6.036, 4.042, 13.966], [-14.212, 4.092, 14.063], [-1.994, -0.004, 14.026], [-10.101, 0.047, 14.029], [-1.986, 4.033, 13.997], [-10.105, 4.082, 14.056], [-2.343, 2.011, 14.141], [-10.528, 2.067, 14.19], [-8.056, 0.344, 14.249], [-16.253, 0.299, 14.268], [-8.081, 3.733, 14.166], [-16.256, 3.755, 14.245], [-6.281, 6.101, 14.22], [-14.478, 6.119, 14.317], [-4.136, 6.033, 15.7], [-12.166, 6.116, 15.859], [-0.159, 6.102, 15.879], [-8.123, 6.101, 15.863], [-5.794, 3.765, 15.913], [-14.049, 3.852, 16.101], [-5.688, 0.197, 16.021], [-13.977, 0.291, 16.06], [-2.271, 7.856, 16.051], [-10.23, 8.0, 16.05], [-2.288, 4.203, 16.022], [-10.163, 4.403, 16.086], [-7.802, 2.117, 16.104], [-16.042, 2.045, 16.11], [-3.955, 2.065, 16.084], [-12.138, 2.07, 16.142], [-5.388, 7.898, 18.07], [-5.161, 2.564, 18.962], [-7.465, 1.113, 19.01], [-5.272, 5.212, 18.616], [-7.55, 3.831, 18.905], [-9.792, 2.349, 18.928], [-12.037, 0.846, 19.034], [-7.633, 6.522, 18.912], [-9.947, 5.0, 18.232], [-12.15, 3.579, 18.95], [-14.38, 2.07, 19.04], [-16.602, 0.509, 18.946], [-9.898, 7.766, 18.073], [-12.25, 6.249, 18.89], [-14.467, 4.73, 18.105], [-16.713, 3.274, 18.925], [-2.645, 1.781, 18.989], [-14.326, 7.656, 17.969], [-16.86, 5.921, 18.885], [-2.696, 4.494, 18.087], [-2.675, 7.367, 18.114], [-3.184, 8.381, 21.265], [-3.273, 3.139, 21.205], [-5.517, 1.48, 21.348], [-3.11, 5.844, 20.277], [-5.562, 4.33, 21.266], [-7.95, 2.6, 21.306], [-10.22, 1.011, 21.284], [-5.428, 7.1, 20.551], [-7.973, 5.323, 21.361], [-10.288, 3.874, 21.207], [-12.603, 2.26, 21.324], [-14.854, 0.638, 21.322], [-7.831, 7.975, 21.379], [-10.076, 6.581, 20.394], [-12.659, 4.991, 21.357], [-14.944, 3.568, 21.23], [-17.221, 1.876, 21.297], [-12.453, 7.605, 21.37], [-14.664, 6.334, 20.191], [-17.33, 4.617, 21.347], [-17.08, 7.229, 21.322], [-1.623, 0.491, 23.607], [-1.623, 3.204, 23.607], [-3.953, 1.654, 23.607], [-1.623, 5.917, 23.607], [-3.953, 4.367, 23.607], [-6.284, 2.816, 23.607], [-8.614, 1.266, 23.607], [-3.953, 7.08, 23.607], [-6.284, 5.529, 23.607], [-8.614, 3.979, 23.607], [-10.944, 2.429, 23.607], [-13.275, 0.878, 23.607], [-6.284, 8.242, 23.607], [-8.614, 6.692, 23.607], [-10.944, 5.142, 23.607], [-13.275, 3.591, 23.607], [-15.605, 2.041, 23.607], [-10.944, 7.855, 23.607], [-13.275, 6.304, 23.607], [-15.605, 4.754, 23.607], [-15.605, 7.467, 23.607], [-4.73, 8.372, 25.874], [-4.73, 2.945, 25.874], [-7.061, 1.395, 25.874], [-4.73, 5.658, 25.874], [-7.061, 4.108, 25.874], [-9.391, 2.558, 25.874], [-11.721, 1.008, 25.874], [-7.061, 6.821, 25.874], [-9.391, 5.271, 25.874], [-11.721, 3.721, 25.874], [-14.052, 2.17, 25.874], [-16.382, 0.62, 25.874], [-9.391, 7.984, 25.874], [-11.721, 6.434, 25.874], [-14.052, 4.883, 25.874], [-16.382, 3.333, 25.874], [-2.4, 1.783, 25.874], [-14.052, 7.596, 25.874], [-16.382, 6.046, 25.874], [-2.4, 4.496, 25.874], [-2.4, 7.209, 25.874]]}, "structure_relaxed_by_DFT": {"cell_angstrom": [[0.0, 8.139, 0.0], [-16.313, 0.0, 0.0], [0.0, 0.0, 31.374]], "elements": ["O", "O", "O", "O", "O", "O", "O", "O", "Hf", "Hf", "Hf", "Hf", "Hf", "Hf", "Hf", "Hf", "O", "O", "O", "O", "O", "O", "O", "O", "Sr", "Sr", "Sr", "Sr", "O", "O", "O", "O", "O", "O", "O", "O", "Sr", "Sr", "Sr", "Sr", "O", "O", "O", "O", "O", "O", "O", "O", "Hf", "Hf", "Hf", "Hf", "Hf", "Hf", "Hf", "Hf", "O", "O", "O", "O", "O", "O", "O", "O", "Sr", "Sr", "Sr", "Sr", "O", "O", "O", "O", "O", "O", "O", "O", "Sr", "Sr", "Sr", "Sr", "O", "O", "O", "O", "O", "O", "O", "O", "Hf", "Hf", "Hf", "Hf", "Hf", "Hf", "Hf", "Hf", "O", "O", "O", "O", "O", "O", "O", "O", "Sr", "Sr", "Sr", "Sr", "O", "O", "O", "O", "O", "O", "O", "O", "Sr", "Sr", "Sr", "Sr", "Pt", "Pt", "Pt", "Pt", "Pt", "Pt", "Pt", "Pt", "Pt", "Pt", "Pt", "Pt", "Pt", "Pt", "Pt", "Pt", "Pt", "Pt", "Pt", "Pt", "Pt", "Pt", "Pt", "Pt", "Pt", "Pt", "Pt", "Pt", "Pt", "Pt", "Pt", "Pt", "Pt", "Pt", "Pt", "Pt", "Pt", "Pt", "Pt", "Pt", "Pt", "Pt", "Pt", "Pt", "Pt", "Pt", "Pt", "Pt", "Pt", "Pt", "Pt", "Pt", "Pt", "Pt", "Pt", "Pt", "Pt", "Pt", "Pt", "Pt", "Pt", "Pt", "Pt", "Pt", "Pt", "Pt", "Pt", "Pt", "Pt", "Pt", "Pt", "Pt", "Pt", "Pt", "Pt", "Pt", "Pt", "Pt", "Pt", "Pt", "Pt", "Pt", "Pt", "Pt"], "positions_angstrom": [[-6.122, 2.038, 5.5], [-14.279, 2.038, 5.5], [-4.033, 4.129, 5.71], [-12.189, 4.129, 5.71], [-4.033, 8.087, 5.711], [-12.189, 8.087, 5.711], [-1.865, 6.107, 5.634], [-10.022, 6.107, 5.634], [-6.05, 0.064, 5.914], [-14.206, 0.064, 5.914], [-2.015, 8.111, 5.94], [-10.172, 8.111, 5.94], [-2.015, 4.103, 5.939], [-10.172, 4.103, 5.939], [-6.05, 4.012, 5.914], [-14.206, 4.012, 5.914], [-2.011, 2.037, 6.118], [-10.167, 2.037, 6.118], [-8.111, 0.047, 6.132], [-16.268, 0.047, 6.132], [-8.111, 4.029, 6.132], [-16.268, 4.029, 6.132], [-6.13, 6.108, 6.062], [-14.287, 6.108, 6.062], [-4.105, 6.106, 7.646], [-12.262, 6.106, 7.646], [-16.299, 6.106, 7.68], [-8.143, 6.106, 7.68], [-5.843, 3.756, 7.849], [-13.999, 3.756, 7.849], [-5.844, 0.319, 7.849], [-14.0, 0.319, 7.849], [-2.254, 7.852, 7.866], [-10.41, 7.852, 7.866], [-2.255, 4.36, 7.866], [-10.411, 4.36, 7.866], [-8.049, 2.038, 7.774], [-16.205, 2.038, 7.774], [-3.907, 2.037, 7.86], [-12.064, 2.037, 7.86], [-1.764, 2.035, 9.518], [-9.921, 2.035, 9.518], [-8.105, 4.385, 9.659], [-16.262, 4.385, 9.659], [-8.106, 7.824, 9.66], [-16.262, 7.824, 9.66], [-5.722, 6.105, 9.631], [-13.878, 6.105, 9.631], [-1.977, 0.008, 9.923], [-10.134, 0.008, 9.923], [-6.075, 0.005, 9.916], [-14.231, 0.005, 9.916], [-6.074, 4.066, 9.916], [-14.231, 4.066, 9.916], [-1.978, 4.063, 9.923], [-10.134, 4.063, 9.923], [-6.416, 2.035, 10.115], [-14.573, 2.035, 10.115], [-4.029, 0.302, 10.154], [-12.185, 0.302, 10.154], [-4.029, 3.768, 10.154], [-12.185, 3.768, 10.154], [-2.215, 6.104, 10.237], [-10.372, 6.104, 10.237], [-0.035, 6.108, 11.791], [-8.168, 6.1, 11.792], [-4.166, 6.105, 11.793], [-12.278, 6.104, 11.849], [-1.699, 3.744, 11.936], [-9.928, 3.781, 11.962], [-1.705, 0.289, 11.952], [-9.891, 0.342, 11.956], [-6.324, 7.855, 11.937], [-14.467, 7.871, 11.958], [-6.339, 4.361, 11.899], [-14.444, 4.359, 11.96], [-3.904, 2.027, 11.978], [-12.067, 2.047, 12.01], [-8.012, 2.057, 12.029], [-16.174, 2.025, 12.054], [-5.808, 2.015, 13.633], [-13.971, 2.049, 13.764], [-4.01, 4.358, 13.618], [-12.173, 4.399, 13.829], [-4.015, 7.83, 13.65], [-12.166, 7.851, 13.78], [-1.663, 6.09, 13.747], [-9.803, 6.138, 13.742], [-6.036, 8.139, 13.974], [-14.22, 8.131, 14.002], [-6.039, 4.056, 13.952], [-14.226, 4.105, 14.015], [-2.008, -0.004, 14.0], [-10.109, 0.047, 14.0], [-2.0, 4.044, 13.965], [-10.115, 4.089, 14.017], [-2.329, 2.016, 14.154], [-10.499, 2.07, 14.211], [-8.065, 0.326, 14.244], [-16.266, 0.278, 14.26], [-8.089, 3.766, 14.145], [-16.264, 3.786, 14.225], [-6.293, 6.103, 14.201], [-14.468, 6.12, 14.304], [-4.156, 6.058, 15.685], [-12.178, 6.135, 15.797], [-0.18, 6.112, 15.807], [-8.158, 6.116, 15.803], [-5.802, 3.784, 15.907], [-14.063, 3.864, 16.076], [-5.676, 0.157, 16.038], [-14.0, 0.266, 16.049], [-2.301, 7.814, 16.036], [-10.245, 7.942, 16.029], [-2.291, 4.252, 15.991], [-10.165, 4.451, 16.065], [-7.847, 2.131, 16.015], [-16.041, 2.05, 16.034], [-3.985, 2.057, 16.018], [-12.188, 2.066, 16.048], [-5.369, 7.814, 18.135], [-5.24, 2.457, 18.814], [-7.528, 1.047, 18.826], [-5.275, 5.116, 18.538], [-7.568, 3.773, 18.778], [-9.83, 2.286, 18.792], [-12.089, 0.817, 18.888], [-7.597, 6.471, 18.811], [-9.951, 4.959, 18.173], [-12.162, 3.543, 18.843], [-14.399, 2.058, 18.924], [-16.664, 0.578, 18.81], [-9.913, 7.687, 18.057], [-12.256, 6.233, 18.808], [-14.456, 4.735, 17.996], [-16.706, 3.318, 18.835], [-2.674, 1.917, 18.88], [-14.397, 7.586, 17.936], [-16.84, 5.991, 18.771], [-2.689, 4.6, 18.021], [-2.708, 7.445, 18.14], [-3.209, 8.385, 21.0], [-3.266, 3.145, 21.124], [-5.546, 1.423, 21.182], [-3.164, 5.753, 20.265], [-5.587, 4.222, 21.123], [-7.958, 2.545, 21.138], [-10.253, 0.977, 21.124], [-5.467, 6.95, 20.67], [-7.942, 5.284, 21.198], [-10.271, 3.836, 21.054], [-12.611, 2.228, 21.178], [-14.888, 0.608, 21.146], [-7.885, 7.951, 21.188], [-10.114, 6.518, 20.39], [-12.62, 4.964, 21.21], [-14.937, 3.557, 21.099], [-17.229, 1.866, 21.156], [-12.517, 7.6, 21.2], [-14.697, 6.226, 20.168], [-17.295, 4.634, 21.193], [-17.151, 7.25, 21.158], [-1.622, 0.484, 23.437], [-1.622, 3.197, 23.437], [-3.952, 1.646, 23.437], [-1.622, 5.91, 23.437], [-3.952, 4.36, 23.437], [-6.283, 2.809, 23.437], [-8.613, 1.259, 23.437], [-3.952, 7.073, 23.437], [-6.283, 5.522, 23.437], [-8.613, 3.972, 23.437], [-10.944, 2.422, 23.437], [-13.274, 0.871, 23.437], [-6.283, 8.235, 23.437], [-8.613, 6.685, 23.437], [-10.944, 5.135, 23.437], [-13.274, 3.584, 23.437], [-15.604, 2.034, 23.437], [-10.944, 7.848, 23.437], [-13.274, 6.298, 23.437], [-15.604, 4.747, 23.437], [-15.604, 7.46, 23.437], [-4.729, 8.365, 25.703], [-4.729, 2.938, 25.703], [-7.06, 1.388, 25.703], [-4.729, 5.652, 25.703], [-7.06, 4.101, 25.703], [-9.39, 2.551, 25.703], [-11.72, 1.0, 25.703], [-7.06, 6.814, 25.703], [-9.39, 5.264, 25.703], [-11.72, 3.714, 25.703], [-14.051, 2.163, 25.703], [-16.381, 0.613, 25.703], [-9.39, 7.977, 25.703], [-11.72, 6.427, 25.703], [-14.051, 4.876, 25.703], [-16.381, 3.326, 25.703], [-2.399, 1.776, 25.703], [-14.051, 7.589, 25.703], [-16.381, 6.039, 25.703], [-2.399, 4.489, 25.703], [-2.399, 7.202, 25.703]]}, "run_times": ["search of a film's placings with PET-MAD (204 atoms): 365 s on 16 vCPUs (AMD EPYC).", "r²SCAN+rVV10 relaxation of a slab, 6 runs (84 to 204 atoms): 110 to 1,995 s each on 16 vCPUs (AMD EPYC, Intel Xeon).", "r²SCAN+rVV10 levels of a slab (204 atoms): 385 s on 16 vCPUs (AMD EPYC)."]}